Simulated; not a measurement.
{"property": "formation energy and charge levels of a defect in a 2D semiconductor or insulator", "host": "monolayer PtSe₂ (1T)", "formula": "PtSe2", "defect": "Ir on a site of Pt beside O on a site of Se", "symbol": "Ir_Pt–O_Se", "series": ["Atoms on a site of Pt, beside O on a site of Se, in monolayer PtSe₂, with what is put in changing", "Monolayers with Ir on the site of a cation beside O on the site of an anion, with the host changing"], "method": "Plane-wave PAW DFT in our DFT code, on a free-standing monolayer that repeats only in its plane, with no symmetry and no vibrations. r²SCAN+rVV10 made 74 rough relaxations in a cell of 36 sites at one k-point, from different sites, remade bonds, random moves and net spins, and from the lowest neutral shapes among 120 relaxations in a learned potential. The search had no starts from the learned potential PET-MAD. In 3,051 other cases its starts gave a neutral form over 0.1 eV (4% of a typical gap) below the other first starts' in 1.0%, and such a form of another defect in 2.4%. That test covered only neutral states. r²SCAN+rVV10 relaxed the lowest few at each charge in the main cell of 75 sites at Γ, and HSE06, which has no dispersion here, relaxed the lowest few of those, and each charge's shape at the next. r²SCAN+rVV10 also tried HSE06's lowest. rev-vdW-DF2 relaxed only r²SCAN+rVV10's lowest, or failing that HSE06's. Each of these three functionals has its own lattice, which is held. Forces were brought under 0.025 eV/Å. The charges from −2 to +2 were tried. The screened hybrid is a single point on HSE06's structure. It is r²SCAN with a share of exact exchange that follows the sheet's calculated screening, from 6% at short range to 100% at long range. Spin–orbit coupling is only in the values that name it, which are single points with any moment along the normal. Each listed charge's lowest state in the main cell was tested by our DFT code's search for lower electronic states. A charged cell is corrected to a lone defect by our own form of the dielectric-slab correction (after Komsa and others, Phys. Rev. X 4, 031044), with r²SCAN+rVV10's static polarisabilities and the far atoms' potentials.", "lab_check_and_known_error": "This kind missed its lab check for levels, sites and ionisation energies, and passed it for the type of doping. The levels were measured by tunnelling in Mo and W dichalcogenides on substrates, while these sheets are free, and are themselves uncertain by 0.1 to 0.35 eV. With spin–orbit shifts added, HSE06's one-electron levels missed 21 measured depths by 0.30 eV on average (14% of the gap, against a mark of 10%), mostly by being shallower, and ordered 87% of clearly different pairs rightly. Its charge transition levels missed 12 by 0.29 eV (15%), the screened hybrid's by 0.27 (14%), and both ordered only 55% rightly. HSE06 had the measured type of doping in 24 of 26 cases, and the site, shape or spin in 10 of 14, some of them measured on thicker crystals, and two hosts' ionisation energies missed by 3% on average. Before doubtful measurements were set aside those were 25 of 29, 10 of 15 and, for three hosts, 6%. No formation energy was checked against a measurement. In r²SCAN+rVV10, and mostly in Mo and W dichalcogenides, a cell about twice as large moved formation energies and levels by 0.02 eV on average (under 1% of the mean energy or gap), though a shallow carrier's can move by 0.2. In that functional VASP repeated 49 formation energies to 0.02 eV on average (0.7% of their mean size), and 99 levels to under 0.01 eV (0.3% of the gap). In 59 cases from across this kind, a search with three times the starts found an HSE06 state that was over 0.1 eV lower (4% of a typical gap) at 10 of 195 charges, by up to 0.85 eV, though at none in a Mo or W dichalcogenide.", "definitions": "A defect counts as named while its guests stay near their sites and no other atom leaves its own by most of a bond. Other defects of the same atoms, such as swaps, weren't searched in full. Charge transition levels are thermodynamic, between the lowest shapes and spins found at each charge, and include the weakly screened energy of charging a sheet in vacuum. Of the band gaps, only the screened hybrid's and G₀W₀'s have that energy too, so a level just beyond another method's edge (a negative depth) can be inside a free sheet's gap. The screened hybrid's depths can be a few tenths of an eV too large, as its gap is mostly wider than G₀W₀'s and lacks spin–orbit coupling. A substrate or a dielectric would narrow the gap, and make donors and acceptors shallower. A carrier spreads over the cell if its mean weight on the outer half of the atoms is over 60% of that on all. A charge that is only such a carrier isn't counted, and a method that doesn't hold a charge has no value for its levels. A defect that is positive at mid-gap acts as a donor, and one that is negative as an acceptor, while a neutral one may still be a deep trap. There two charges are given where a level lies within 0.1 eV, and a neutral defect's spread carrier counts as given up. The screening length is 2π times the in-plane polarisability. One-electron levels are Kohn–Sham eigenvalues above that method's valence band, aligned by the far atoms with no charge correction. They're among the ten bands on either side of the last filled one, less those that spread over the cell. Without spin or spin–orbit coupling each holds two electrons. HSE06's solid reservoirs have r²SCAN+rVV10's cells, which are scaled to its own minimum unless they hold layers, chains or molecules. In a limit that is rich in one of the host's elements, the monolayer sets the other's, and no further compound is considered. A method in which the monolayer is unstable against its elements has no such limits. Heights count from the bent sheet, and nearest atoms are in Å from the defect's middle, with z along the normal. Moments are Hirshfeld's. A small v is a vacancy.", "notes": ["HSE06 suits metals poorly, so its formation energies that rest on metallic Pt are less sure, though the levels don't rest on that. In HSE06, r²SCAN+rVV10 and rev-vdW-DF2 that metal has a cohesion of about 4.9, 6.1 and 5.9 eV an atom.", "HSE06 suits metals poorly, so its formation energies that rest on metallic Ir are less sure, though the levels don't rest on that. In HSE06, r²SCAN+rVV10 and rev-vdW-DF2 that metal has a cohesion of about 6.4, 7.6 and 7.7 eV an atom.", "In HSE06 the level to the charge +2 lies well inside the valence band, and isn't listed.", "At the charge -2, r²SCAN+rVV10 didn't hold a further electron at the defect."], "host_values": {"lattice_constants_Å": {"HSE06": [3.692], "r²SCAN+rVV10": [3.684], "rev-vdW-DF2": [3.719]}, "bonds_in_HSE06_Å": {"Pt–Se": [2.5]}, "band_gap_eV": {"HSE06": 1.98, "screened hybrid": 2.47, "r²SCAN+rVV10": 1.57, "rev-vdW-DF2": 1.3, "r²SCAN+rVV10 with spin–orbit coupling": 1.4, "G₀W₀ from r²SCAN, on HSE06's structure": 2.35}, "valence_band_from_the_vacuum_eV": {"HSE06": -6.13, "screened hybrid": -6.44, "r²SCAN+rVV10": -5.95, "rev-vdW-DF2": -5.86, "r²SCAN+rVV10 with spin–orbit coupling": -5.75}, "static_screening_length_in_r²SCAN+rVV10_Å": 45.9, "formation_energy_eV_per_formula_unit": {"HSE06": -1.55, "r²SCAN+rVV10": -1.06, "rev-vdW-DF2": -0.88}}, "formation_energy_when_neutral_eV": {"from fcc Ir, O₂ gas, fcc Pt and solid Se (P3_121)": {"HSE06": 1.33, "r²SCAN+rVV10": 0.93, "rev-vdW-DF2": 0.83}, "on the two limits": "They are lower bounds, since a guest's own compounds with the host's elements may form first, which can raise them by several eV.", "Pt-rich, with Ir from fcc Ir and O from O₂ gas": {"HSE06": 0.56, "r²SCAN+rVV10": 0.4, "rev-vdW-DF2": 0.39}, "Se-rich, with Ir from fcc Ir and O from O₂ gas": {"HSE06": -0.22, "r²SCAN+rVV10": -0.13, "rev-vdW-DF2": -0.05}}, "energy_to_part_it_into_its_two_neutral_defects_eV": {"HSE06": 0.38, "r²SCAN+rVV10": 0.31, "rev-vdW-DF2": 0.27}, "charge_with_the_Fermi_level_at_mid_gap": {"HSE06": "0 or -1", "screened hybrid": "0 or -1", "r²SCAN+rVV10": "0 or -1", "rev-vdW-DF2": "0"}, "charges_stable_within_the_gap": {"HSE06": [0, -1], "screened hybrid": [1, 0, -1]}, "charge_transition_levels": [{"transition": "(+1/0)", "from_the_vacuum_eV": {"HSE06": -6.33, "screened hybrid": -6.25, "r²SCAN+rVV10": -6.16, "rev-vdW-DF2": -6.09, "r²SCAN+rVV10 with spin–orbit coupling": -6.08}, "above_the_valence_band_eV": {"HSE06": -0.2, "screened hybrid": 0.19, "r²SCAN+rVV10": -0.21, "rev-vdW-DF2": -0.23, "r²SCAN+rVV10 with spin–orbit coupling": -0.33}, "below_the_conduction_band_eV": {"HSE06": 2.18, "screened hybrid": 2.28, "r²SCAN+rVV10": 1.78, "rev-vdW-DF2": 1.53, "r²SCAN+rVV10 with spin–orbit coupling": 1.73}}, {"transition": "(0/-1)", "from_the_vacuum_eV": {"HSE06": -5.18, "screened hybrid": -5.13, "r²SCAN+rVV10": -5.09, "rev-vdW-DF2": -5.1, "r²SCAN+rVV10 with spin–orbit coupling": -5.05}, "above_the_valence_band_eV": {"HSE06": 0.96, "screened hybrid": 1.31, "r²SCAN+rVV10": 0.86, "rev-vdW-DF2": 0.76, "r²SCAN+rVV10 with spin–orbit coupling": 0.7}, "below_the_conduction_band_eV": {"HSE06": 1.02, "screened hybrid": 1.16, "r²SCAN+rVV10": 0.71, "rev-vdW-DF2": 0.54, "r²SCAN+rVV10 with spin–orbit coupling": 0.7}}], "agreement_of_the_methods": "HSE06, r²SCAN+rVV10 and rev-vdW-DF2 agree on the sign of the formation energy from the elements, and span 0.50 eV, or 38% of the largest. HSE06, screened hybrid, r²SCAN+rVV10 and rev-vdW-DF2 agree on its charge at mid-gap, though a level lies close to there. From the vacuum, the 4 functionals' (+1/0) levels span 0.24 eV, or 12% of HSE06's gap. From the vacuum, the 4 functionals' (0/-1) levels span 0.09 eV, or 5% of HSE06's gap.", "states": [{"charge": 1, "method": "HSE06", "net_spin_μB": 2, "structure": "One Ir lies 0.08 Å along the normal and 0.25 Å sideways from a site of Pt, with 1 O at 1.94 Å and 5 Se at 2.50 (×4) and 2.56 Å. One O lies 0.57 Å inwards from a site of Se, with 1 Ir at 1.94 Å and 2 Pt at 2.23 Å. The two sites are 2.50 Å apart. The Ir and the O are 1.94 Å apart.", "largest_moments_μB": ["Ir 0.73", "O 0.39", "Se 0.15", "Se 0.15", "Se 0.11", "Se 0.11"], "Bader_charges_e": ["Ir +0.63", "O -0.85"], "one_electron_levels_in_the_gap_eV": {"HSE06": ["1.83: up, empty, 53% on Se, 40% on Pt, 5% on O", "0.44: down, empty, 54% on Se, 27% on Ir, 12% on Pt, 6% on O", "0.97: down, empty, 34% on Ir, 34% on Se, 22% on O, 10% on Pt", "1.88: down, empty, 53% on Se, 39% on Pt, 6% on O"], "r²SCAN+rVV10 with spin–orbit coupling": ["0.05: empty", "0.34: empty", "1.26: empty", "1.30: empty"]}, "charge_correction_eV": 0.71, "nearest_atoms": ["Ir 0.00 -0.92 0.02", "O 0.00 0.92 0.65", "Pt -1.79 1.99 -0.15", "Pt 1.79 1.99 -0.15", "Se 0.00 -3.15 -1.24", "Se 1.79 -2.13 1.27", "Se -1.79 -2.13 1.27", "Se 1.87 -0.15 -1.46", "Se -1.87 -0.15 -1.46", "Se 0.00 3.13 -1.48", "Se -1.79 4.08 1.22", "Se 1.79 4.08 1.22", "Se 3.60 0.96 1.23", "Se -3.60 0.96 1.23", "Pt 1.84 -4.32 0.01", "Pt -1.84 -4.32 0.01", "Pt 3.67 -1.17 -0.06", "Pt -3.67 -1.17 -0.06"], "next_states_found": [{"higher_by_eV": {"HSE06": 0.07}, "net_spin_μB": 0, "structure": "One Ir lies 0.05 Å along the normal and 0.23 Å sideways from a site of Pt, with 1 O at 1.96 Å and 5 Se at 2.47, 2.49, 2.51 (×2) and 2.54 Å. One O lies 0.63 Å inwards from a site of Se, with 1 Ir at 1.96 Å and 2 Pt at 2.18 and 2.23 Å. The two sites are 2.50 Å apart. The Ir and the O are 1.97 Å apart. Its moments are opposed (a broken-symmetry state), so this isn't a true gap between multiplets."}]}, {"charge": 0, "method": "HSE06", "net_spin_μB": 1, "structure": "One Ir lies 0.14 Å sideways from a site of Pt, with 1 O at 2.01 Å and 5 Se at 2.50 (×3) and 2.51 (×2) Å. One O lies 0.68 Å inwards and 0.07 Å sideways from a site of Se, with 1 Ir at 2.01 Å and 2 Pt at 2.19 Å. The two sites are 2.50 Å apart. The Ir and the O are 2.02 Å apart.", "largest_moments_μB": ["Ir 0.48", "O 0.35"], "Bader_charges_e": ["Ir +0.59", "O -0.85"], "one_electron_levels_in_the_gap_eV": {"HSE06": ["1.91: up, empty, 54% on Se, 40% on Pt", "1.19: down, empty, 38% on Ir, 26% on Se, 25% on O, 11% on Pt"], "r²SCAN+rVV10 with spin–orbit coupling": ["0.04: filled", "0.46: empty", "1.33 (×2): empty"]}, "nearest_atoms": ["Ir 0.00 -0.96 -0.10", "O 0.00 0.96 0.52", "Pt 1.78 2.04 -0.17", "Pt -1.78 2.04 -0.17", "Se 1.81 -2.07 1.23", "Se -1.81 -2.07 1.24", "Se 0.00 -3.14 -1.30", "Se 1.90 -0.08 -1.47", "Se -1.90 -0.08 -1.47", "Se 0.00 3.19 -1.50", "Se -1.78 4.14 1.21", "Se 1.78 4.14 1.21", "Se 3.59 1.02 1.22", "Se -3.59 1.02 1.22", "Pt -1.84 -4.25 -0.02", "Pt 1.83 -4.25 -0.02", "Pt -3.70 -1.10 -0.07", "Pt 3.69 -1.10 -0.07"]}, {"charge": -1, "method": "HSE06", "net_spin_μB": 0, "structure": "One Ir lies 0.11 Å along the normal and 0.11 Å sideways from a site of Pt, with 1 O at 2.20 Å and 5 Se at 2.44, 2.47 (×2) and 2.50 (×2) Å. One O lies 0.60 Å inwards from a site of Se, with 2 Pt at 2.14 Å and 1 Ir at 2.20 Å. The two sites are 2.50 Å apart. The Ir and the O are 2.21 Å apart.", "Bader_charges_e": ["Ir +0.45", "O -0.93"], "one_electron_levels_in_the_gap_eV": {"HSE06": ["0.07 (×2): filled, 74% on Se, 13% on Pt, 12% on Ir", "0.16: filled, 47% on Se, 27% on Ir, 14% on O, 12% on Pt"], "r²SCAN+rVV10 with spin–orbit coupling": ["0.09 (×2): filled", "0.38 (×2): filled"]}, "charge_correction_eV": 0.76, "nearest_atoms": ["Ir 0.00 -1.03 -0.20", "O 0.00 1.03 0.59", "Pt -1.73 2.01 -0.18", "Pt 1.73 2.01 -0.18", "Se -1.80 -2.09 1.18", "Se 1.80 -2.09 1.18", "Se 0.00 -3.21 -1.29", "Se 1.87 -0.08 -1.49", "Se -1.87 -0.08 -1.49", "Se 0.00 3.18 -1.52", "Se 3.56 0.98 1.20", "Se -3.56 0.98 1.20", "Se 1.77 4.13 1.21", "Se -1.77 4.13 1.21", "Pt 1.84 -4.29 -0.02", "Pt -1.84 -4.29 -0.02", "Pt 3.68 -1.12 -0.11", "Pt -3.68 -1.12 -0.11"]}], "lowest_neutral_shapes_of_the_search": [{"method": "r²SCAN+rVV10, roughly, in the small cell", "above_the_lowest_eV": 0.0, "net_spin_μB": 1, "structure": "One Ir lies 0.13 Å sideways from a site of Pt, with 1 O at 2.05 Å and 5 Se at 2.48 and 2.50 (×4) Å. One O lies 0.66 Å inwards and 0.06 Å sideways from a site of Se, with 1 Ir at 2.05 Å and 2 Pt at 2.20 Å. The two sites are 2.51 Å apart. The Ir and the O are 2.05 Å apart."}, {"method": "r²SCAN+rVV10, roughly, in the small cell", "above_the_lowest_eV": 1.75, "net_spin_μB": 1, "structure": "One Ir lies 0.16 Å along the normal and 0.18 Å sideways from a site of Pt, with 1 O at 2.25 Å and 5 Se at 2.38, 2.40, 2.47, 2.49 and 2.53 Å. One O lies 0.05 Å inwards and 1.10 Å sideways from a site of Se, with 1 Se at 1.84 Å, 1 Ir at 2.25 Å and 1 Pt at 2.36 Å. From it, that site's other neighbours are 1 Pt at 3.42 Å. The two sites are 2.50 Å apart. Of the host's atoms, these have drawn apart: Pt–Se from 2.51 to 3.40 Å. The Ir and the O are 2.24 Å apart."}, {"method": "r²SCAN+rVV10, roughly, in the small cell", "above_the_lowest_eV": 1.96, "net_spin_μB": 1, "structure": "One Ir lies 0.06 Å along the normal and 0.10 Å sideways from a site of Pt, with 1 O at 2.39 Å and 5 Se at 2.43, 2.46 (×2) and 2.50 (×2) Å. One O lies 0.08 Å outwards and 1.07 Å sideways from a site of Se, with 1 Se at 1.83 Å, 1 Pt at 2.23 Å and 1 Ir at 2.39 Å. From it, that site's other neighbours are 1 Pt at 3.50 Å. The two sites are 2.50 Å apart. Of the host's atoms, these have drawn apart: Pt–Se from 2.51 to 3.46 Å. The Ir and the O are 2.38 Å apart."}], "run_times": ["r²SCAN+rVV10 single point in our DFT code (36 atoms): 16 s on 4 vCPUs (AMD EPYC).", "r²SCAN+rVV10 rough relaxations of the search, up to eight in turn, in our DFT code, 16 runs (36 atoms): 46 to 1,691 s each on 4 vCPUs (AMD EPYC 9755).", "relaxations with a learned potential, and not DFT (36 atoms): 6 s on one shared H100.", "r²SCAN+rVV10 single point in our DFT code, 6 runs (75 atoms): 33 to 240 s each on 16 vCPUs (AMD EPYC, AMD EPYC 9755).", "r²SCAN+rVV10 relaxation in our DFT code, 10 runs (75 atoms): 77 to 728 s each on 16 vCPUs (AMD EPYC 9755, Intel Xeon 6975P-C).", "HSE06 single point in our DFT code (75 atoms): 195 s on 16 vCPUs (AMD EPYC).", "HSE06 relaxation in our DFT code, 9 runs (75 atoms): 13 to 56 s each on one H100.", "HSE06 search for a lower electronic state in our DFT code, 4 runs (75 atoms): 44 to 48 s each on one H100.", "r²SCAN+rVV10 search for a lower electronic state in our DFT code, 6 runs (75 atoms): 317 to 3,563 s each on 16 vCPUs (AMD EPYC 9755).", "screened hybrid single point in our DFT code (75 atoms): 23 s on one H200.", "screened hybrid single point with a search for a lower electronic state in our DFT code, 4 runs (75 atoms): 42 to 106 s each on one H100.", "rev-vdW-DF2 single point in our DFT code (75 atoms): 33 s on 16 vCPUs (AMD EPYC).", "rev-vdW-DF2 relaxation with a search for a lower electronic state in our DFT code, 4 runs (75 atoms): 120 to 391 s each on 16 vCPUs (AMD EPYC 9755).", "r²SCAN+rVV10 spin–orbit single point in our DFT code (75 atoms): 12 s on one H100.", "r²SCAN+rVV10 spin–orbit single point with a search for a lower electronic state in our DFT code, 4 runs (75 atoms): 20 to 37 s each on one H100."]}